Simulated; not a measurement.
{"formula": "Sc5Mg4Cu", "space_group": "P4/mmm", "property": "magnetic moments under pressure", "method": {"name": "r²SCAN, from cells of slightly less and more volume with the shape and atoms relaxed, at 0 K", "program": "dft", "known_error": "In our tests of r²SCAN on three strongly magnetic metals, the net moment's fall with pressure was within 12% of the measured one in two of them, but three times too small in YFe₂, and in 29 crystals whose d ln m/d ln V was 1 or more, another meta-GGA found no magnetic order in half, and typically differed by a factor of two in the rest."}, "caution": "The crystal's structure or ground state is in some doubt; see the notes after the results.", "values": {"log_moment_slope_with_log_volume": 1.65, "hydrostatic_bulk_modulus_GPa": 54.2}, "structure": {"cell": {"a": 3.406, "c": 18.941}, "sites": [["Sc", "1a", 0, 0, 0], ["Sc", "2g", 0, 0, 0.2084], ["Sc", "2g", 0, 0, 0.4201], ["Mg", "2h", 0.5, 0.5, 0.1041], ["Mg", "2h", 0.5, 0.5, 0.3122], ["Cu", "1d", 0.5, 0.5, 0.5]], "relaxed_in": "r²SCAN", "starting_structure": "a calculated one from the Alexandria database"}, "ground_state": {"method": "r²SCAN", "program": "dft", "energy_above_hull_meV_per_atom": 17, "magnetic_order": "ferromagnetic", "kind_of_order_is_decided_in_this_method": false}, "notes_on_the_results": {"notes": ["With 2% less and more volume (steps of 0.02 in ln V), and the shape and atoms relaxed, in the same magnetic order, the pressure changes by +1.13 and −1.04 GPa, which is a bulk modulus of 54.2 GPa. Each 1% of volume changes a by 0.16% and c by 0.68%.", "The integral of the spin density's size, which is 0.14 μB per atom, changes by −3.38% when squeezed and by +3.23% when stretched, so d ln m/d ln V is 1.65. The net moment changes by −0.043 and +0.045 μB per formula unit.", "The remaining notes are on the crystal's structure and ground state.", "The magnetic order is undecided, since the lowest states are too close to rank with confidence. DFT often gives a metal weak moments that the real one lacks, so this one's may not be real."]}, "run_times": {"this_property": ["r²SCAN relaxation in a fixed cell, 7 runs (10 atoms, 400 k-points, spin-polarised): from 19 s (1 step) to 34 s (3 steps) on 16 vCPUs (AMD EPYC), summing to 3.1 min."]}}